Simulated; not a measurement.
{"formula": "SrPtSb", "space_group": "P-6m2", "property": "plasma frequency and Fermi velocity", "method": {"name": "r²SCAN+rVV10", "program": "The DFT code and BoltzTraP2 26.3.1", "known_error": "In our tests on 28 metals, its plasma frequencies missed the measured ones by 13% in the median and were mostly too high, most of all in the magnets Fe and FeSn, at 1.7 and 2.6 times the measured."}, "notes": ["BoltzTraP2 interpolated the bands from 176 irreducible k-points. The sums over the Fermi surface are at 300 K, without spin–orbit coupling. The plasma frequency is Drude's, unscreened. All electrons are taken to have one mean free path λ, which isn't calculated. Correlations that make electrons heavier are left out.", "The remaining notes are on the crystal's structure and ground state.", "A crystal with this formula and space group has been made, but this one began from another, predicted structure, and needn't have the same arrangement of atoms."], "structure": {"cell": {"a": 4.504, "c": 13.648}, "sites": [["Sr", "1a", 0, 0, 0], ["Sr", "2g", 0, 0, 0.3334], ["Pt", "1d", "1/3", "2/3", 0.5], ["Pt", "2i", "2/3", "1/3", 0.1689], ["Sb", "1f", "2/3", "1/3", 0.5], ["Sb", "2h", "1/3", "2/3", 0.1638]], "relaxed_in": "r²SCAN+rVV10", "starting_structure": "a calculated one from the Alexandria database"}, "values": {"plasma_frequency_eV": 4.59, "rms_fermi_velocity_1e5_m_per_s": 6.1, "resistivity_times_mean_free_path_1e-16_ohm_m2": 17.9, "lowest_plasma_frequency_eV": 0.9, "highest_plasma_frequency_eV": 5.58, "resistivity_times_mean_free_path_along_best_axis_1e-16_ohm_m2": 12.3, "resistivity_times_mean_free_path_along_worst_axis_1e-16_ohm_m2": 210}, "ground_state": {"method": "r²SCAN+rVV10", "program": "dft", "energy_above_hull_meV_per_atom": 12, "magnetic_order": "none"}, "notes_on_the_results": {"notes": ["The plasma frequency is 5.58 eV in the ab plane and 0.90 along c, with a root mean square of 4.59. On their own k-mesh, these sums have 0.58 states per eV and atom at the Fermi level.", "The resistivity times λ is 12.3 × 10⁻¹⁶ Ω m² in the ab plane and 210 along c, with a harmonic mean of 17.9.", "The remaining notes are on the crystal's structure and ground state.", "The crystal lies 12 meV per atom above another structure of this formula, one from Alexandria in space group I4_1md."]}, "run_times": {"this_property": ["r²SCAN+rVV10 single point with band energies (9 atoms, 243 k-points, bands at 42 k-points): 19 s on 4 vCPUs (Intel Xeon).", "r²SCAN+rVV10 single point with band energies, 4 runs (9 atoms, 243 k-points): from 9 s (bands at 81 k-points) to 47 s (bands at 320 k-points) on 16 vCPUs (Intel Xeon), summing to 1.9 min.", "BoltzTraP2, band interpolation and Boltzmann transport, 3 runs (9 atoms, 6 bands): from 6 s (42 irreducible k-points) to 7 s (176 irreducible k-points) on 4 vCPUs (Intel Xeon), summing to 19 s.", "Together these used 32 vCPU-minutes."]}}